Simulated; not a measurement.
{"formula": "Ti3Rh2Ga3", "space_group": "P-62m", "property": "relaxed structure and formation energy", "method": {"name": "r²SCAN", "program": "dft", "known_error": "On alloys and other crystals with few anions or none in our tests, it missed measured formation enthalpies by 0.05 eV per atom and volumes by 1.5% on average. Its competing phases and elements may have used any of our builds. Put on one zero, their energies agreed within 0.13 meV per atom in nine of ten, but about one magnetic run in fifty ended in another state."}, "notes": ["A learned potential took the relaxation's first steps, and DFT finished it. No distortion of lower symmetry was looked for, except any that an order of spins or orbitals brings, so the crystal may be unstable against one.", "The hull is built from a list of measured and predicted phases of these elements, in the same method. Most of those were relaxed by a learned potential and then loosely by DFT, which in a few left the potential's cell as it was.", "In our tests the cohesive energies of 22 transition metals missed by 0.4 eV per atom on average, and a compound carries its elements' errors in proportion.", "The states at the Fermi level are averaged over about 0.1 eV.", "The formation energy is relative to ω-Ti (lower in r²SCAN than its usual form), fcc Rh and α-Ga.", "Our list of phases has no other structure of this formula, so none was compared."], "structure": {"cell": {"a": 6.923, "c": 2.993}, "sites": [["Ti", "3f", 0.4063, 0, 0], ["Rh", "2d", "1/3", "2/3", 0.5], ["Ga", "3g", 0.7673, 0, 0.5]], "relaxed_in": "r²SCAN", "before_relaxation": {"source": "a calculated one from the Alexandria database", "space_group": "P-62m", "cell": {"a": 6.985, "c": 3.002}, "sites": [["Ti", "3f", 0.4028, 0, 0], ["Rh", "2d", "1/3", "2/3", 0.5], ["Ga", "3g", 0.7662, 0, 0.5]]}}, "values": {"formation_energy_eV_per_atom": -0.667, "energy_above_hull_meV_per_atom": 73, "cohesive_energy_eV_per_atom": 4.85, "band_gap_eV": 0.0, "states_at_fermi_level_per_eV_per_atom": 0.41, "unenhanced_sommerfeld_coefficient_mJ_per_K2_per_mol_of_atoms": 0.96, "density_g_per_cm3": 7.47, "volume_Å3_per_atom": 15.53, "magnetic_order": "none", "dimensions_of_bonding": 3, "is_polar": false, "nearest_neighbours_Å": {"Ti–Rh": 2.58, "Rh–Ga": 2.72}, "neighbours": {"Ti": "4 Rh at 2.58 Å, 6 Ga (4 at 2.87 and 2 at 2.91 Å) and 2 Ti at 2.99 Å", "Rh": "6 Ti at 2.58 Å, 3 Ga at 2.72 Å and 2 Rh at 2.99 Å", "Ga": "2 Rh at 2.72 Å, 4 Ga (2 at 2.79 and 2 at 2.99 Å) and 6 Ti (4 at 2.87 and 2 at 2.91 Å)"}, "lowest_mixture_of_other_formulas": [{"formula": "TiGa", "space_group": "P4/mmm", "share_of_atoms": 0.5, "formation_energy_eV_per_atom": -0.527, "structure_is_from": "the Materials Project"}, {"formula": "Rh2TiGa", "space_group": "I4/mmm", "share_of_atoms": 0.5, "formation_energy_eV_per_atom": -0.951, "structure_is_from": "OQMD"}], "energy_above_that_mixture_meV_per_atom": 73}, "notes_on_the_results": {"notes": ["The relaxed crystal is itself among the listed phases, one built by analogy with a form of Ti₃Rh₂In₃.", "No lower state came from starting with parallel spins."]}, "run_times": {"relaxation_and_ground_state": ["The learned potential PET-MAD, first guess at the structure, which DFT may not use (8 atoms): 15 s on 4 vCPUs (AMD EPYC).", "r²SCAN single point, 5 runs (8 atoms): from 9 s (300 k-points, light settings) to 18 s (128 k-points, spin-polarised) on 4 vCPUs (AMD EPYC), summing to 74 s.", "r²SCAN relaxation (8 atoms, 432 k-points, 5 steps): 20 s on 4 vCPUs (AMD EPYC).", "r²SCAN relaxation (8 atoms, 833 k-points, 4 steps): 11 s on 16 vCPUs (AMD EPYC).", "r²SCAN single point with band energies (8 atoms, 468 k-points, bands at 176 k-points): 23 s on 4 vCPUs (AMD EPYC).", "Together these used 12 vCPU-minutes."]}}